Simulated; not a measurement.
{"formula": "SrAg2F4", "space_group": "Cmmm", "property": "refractive index and optical absorption", "method": {"name": "r²SCAN by independent particles, moved to HSE06's gap, without excitons, local fields, phonons or spin–orbit coupling", "program": "dft", "known_error": "In our tests on 54 crystals with direct gaps over 1.2 eV, it missed the refractive index measured below the gap by 3% on average, while Abbe numbers were about a quarter too high, and absorption near the edge was often only half the measured."}, "notes": ["The onsets share the error of HSE06's gap. In our tests on 80 compounds of Cu or Ag, HSE06 missed the measured gap by 0.35 eV on average, and was usually too narrow.", "The remaining notes are on the crystal's structure and ground state.", "r²SCAN puts Cu's and Ag's filled d levels too high, so such a compound's gap is typically 1 to 2 eV too narrow, and can close."], "caution": "Some of these results are doubtful; see the notes after them.", "structure": {"cell": {"a": 5.789, "b": 8.85, "c": 4.103}, "sites": [["Ag", "4i", 0, 0.2001, 0], ["Sr", "2c", 0.5, 0, 0.5], ["F", "4f", 0.25, 0.25, 0.5], ["F", "4g", 0.2706, 0, 0]], "relaxed_in": "r²SCAN", "starting_structure": "a calculated one from the Alexandria database"}, "values": {"refractive_index_at_long_wavelengths": 1.69, "electronic_permittivity": 2.84, "refractive_index_at_589_nm": 1.71, "refractive_index_at_589_nm_by_polarisation": {"along a": 1.72, "along b": 1.7, "along c": 1.72}, "birefringence_at_long_wavelengths": 0.013, "birefringence_at_589_nm": 0.015, "abbe_number": 36, "onset_of_direct_absorption_at_1_per_μm_eV": 4.05, "onset_above_band_gap_eV": 1.12, "onset_of_direct_absorption_at_10_per_μm_eV": 5.29, "direct_absorption_at_589_nm_per_μm": 0, "efficiency_of_an_ideal_solar_cell_0.5_μm_thick_by_direct_absorption_percent": 0.2}, "ground_state": {"method": "r²SCAN", "program": "dft", "energy_above_hull_meV_per_atom": 80, "magnetic_order": "none"}, "notes_on_the_results": {"notes": ["Every transition is moved up by 1.36 eV, which makes the least direct gap 2.94 eV, as in HSE06. That is also its band gap, to within 0.02 eV.", "The transition across r²SCAN's least direct gap, at Γ, is forbidden or nearly so: its Kane energy 2|p|²/m is under 0.01 eV. The first transition at that point whose mean Kane energy is 1 eV or more lies 2.76 eV higher.", "Direct absorption that is under 1 per μm, but can still matter in a thick piece, begins at the least direct gap of 2.94 eV.", "Some polarisation reaches 1 per μm at 4.00 eV, and at 4.28 eV all of them do, a spread of 0.28 eV. By axis, it is first reached at 4.07 eV along a, 4.28 eV along b and 4.00 eV along c.", "Up to 10 eV, the mean ε₂, smoothed by 0.1 eV, has a peak of 1.7 at 8.8 eV.", "Sunlight (AM1.5G) offers 2.3 mA/cm² above the band gap of 2.93 eV, of which a film 500 nm thick on a mirror, with no reflection at its front, absorbs 0.1. With only the radiative loss of a perfect absorber with that gap, a film's efficiency would be 0.2%.", "Spin–orbit coupling, which is left out, narrows the least direct gap by 0.08 eV, and may move the onsets by as much."]}, "run_times": {"this_property": ["HSE06 single point with band energies (7 atoms, 90 k-points, bands at 6 k-points): 12 s on 16 vCPUs (AMD EPYC).", "r²SCAN single point with independent-particle optics (7 atoms, 160 k-points, 80-point k-mesh for the optics, 66 bands, k·p interpolation between the k-points): 25 s on 4 vCPUs (AMD EPYC).", "r²SCAN single point with independent-particle optics (7 atoms, 160 k-points, 1 k-point for the optics, 16 empty bands): 8 s on 4 vCPUs (AMD EPYC).", "Together these used 5.4 vCPU-minutes."]}}